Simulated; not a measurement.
{"formula": "Mg3TaIr4", "space_group": "P4/mmm", "property": "plasma frequency and Fermi velocity", "method": {"name": "r²SCAN", "program": "The DFT code and BoltzTraP2 26.3.1", "known_error": "In our tests on 28 metals, its plasma frequencies missed the measured ones by 13% in the median and were mostly too high, most of all in the magnets Fe and FeSn, at 1.7 and 2.6 times the measured."}, "notes": ["BoltzTraP2 interpolated the bands from 168 irreducible k-points. The sums over the Fermi surface are at 300 K, without spin–orbit coupling. The plasma frequency is Drude's, unscreened. All electrons are taken to have one mean free path λ, which isn't calculated. Correlations that make electrons heavier are left out."], "structure": {"cell": {"a": 4.393, "c": 6.215}, "sites": [["Mg", "1a", 0, 0, 0], ["Mg", "1b", 0, 0, 0.5], ["Mg", "1c", 0.5, 0.5, 0], ["Ta", "1d", 0.5, 0.5, 0.5], ["Ir", "4i", 0, 0.5, 0.2532]], "relaxed_in": "r²SCAN", "starting_structure": "a calculated one from the Alexandria database"}, "values": {"plasma_frequency_eV": 5.19, "rms_fermi_velocity_1e5_m_per_s": 8.31, "resistivity_times_mean_free_path_1e-16_ohm_m2": 16.0, "lowest_plasma_frequency_eV": 4.83, "highest_plasma_frequency_eV": 5.84, "resistivity_times_mean_free_path_along_best_axis_1e-16_ohm_m2": 12.5, "resistivity_times_mean_free_path_along_worst_axis_1e-16_ohm_m2": 18.7}, "ground_state": {"method": "r²SCAN", "program": "dft", "energy_above_hull_meV_per_atom": 0, "magnetic_order": "none"}, "notes_on_the_results": {"notes": ["The plasma frequency is 4.83 eV in the ab plane and 5.84 along c, with a root mean square of 5.19. On their own k-mesh, these sums have 0.22 states per eV and atom at the Fermi level.", "The resistivity times λ is 18.7 × 10⁻¹⁶ Ω m² in the ab plane and 12.5 along c, with a harmonic mean of 16.0."]}, "run_times": {"this_property": ["r²SCAN single point with band energies, 2 runs (8 atoms, 392 k-points): 13 s (bands at 168 k-points) and 17 s (bands at 75 k-points) on 4 vCPUs (AMD EPYC).", "r²SCAN single point with band energies (8 atoms, 392 k-points, bands at 320 k-points): 10 s on 16 vCPUs (AMD EPYC).", "BoltzTraP2, band interpolation and Boltzmann transport, 2 runs (8 atoms, 5 bands): 12 s (168 irreducible k-points) and 13 s (75 irreducible k-points) on 4 vCPUs (AMD EPYC).", "Together these used 6.3 vCPU-minutes."]}}